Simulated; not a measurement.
{"formula": "La6Co13Pb", "space_group": "I4/mcm", "property": "magnetic ground state among collinear orders", "method": {"name": "r²SCAN", "program": "dft", "known_error": "On metals of V to Ni other than oxides and halides in our tests, it told rightly whether a magnet has a net moment or is an antiferromagnet in 82 of 96, made strong magnets' net moments 14% too large on average, and gave moments to 13 of 22 that have no magnetic order. Its competing phases and elements may have used any of our builds. Put on one zero, their energies agreed within 0.13 meV per atom in nine of ten, but about one magnetic run in fifty ended in another state."}, "notes": ["The moments are spins alone, and a site's is that within a sphere whose radius is about 0.4 of its atom's shortest bond.", "A label such as La1 counts that element's sites, in the structure's order.", "The values with spin–orbit coupling rest on a further run, with no atom moved and the spins started along c. All the others leave it out.", "Moments that are too large can reverse the polarisation's sign, as they do in iron.", "r²SCAN puts the magnetic metals Cr, Fe and Co too low in energy beside many of their compounds, so one that has been made can seem unstable, most of all where that element is among its competing phases.", "In our tests r²SCAN made most magnetic metals' net moments too large, a few by over half. A weak moment can be several times too large, and even a large one may not be real."], "caution": "Some of these results are doubtful; see the notes after them.", "structure": {"cell": {"a": 7.949, "c": 24.244}, "sites": [["La", "8f", 0, 0, 0.1023], ["La", "16l", 0.1562, 0.6562, 0.1821], ["Co", "4d", 0, 0.5, 0], ["Co", "16k", 0.064, 0.2096, 0], ["Co", "16l", 0.1124, 0.6124, 0.4146], ["Co", "16l", 0.1791, 0.6791, 0.0543], ["Pb", "4a", 0, 0, 0.25]], "relaxed_in": "r²SCAN", "starting_structure": "a calculated one from the Materials Project"}, "values": {"magnetic_order": "ferromagnetic", "kind_of_order_is_decided_in_this_method": true, "net_moment_μB_per_formula_unit": 20.77, "magnetisation_T": 0.63, "site_moments_μB": {"La1": -0.27, "Co1": 1.56, "Co2": 1.84, "Co3": 1.89, "Co4": 1.88, "Pb": -0.04}, "spin_polarisation_at_fermi_level_percent": -30, "with_spin_orbit": {"sizes_of_spin_moments_μB": {"La": {"from": 0.03, "to": 0.27}, "Co": {"from": 1.56, "to": 1.89}}, "net_spin_moment_μB_per_formula_unit": 20.74}, "without_it_on_the_same_k_points": {"sizes_of_spin_moments_μB": {"La": {"from": 0.03, "to": 0.27}, "Co": {"from": 1.56, "to": 1.89}}, "net_spin_moment_μB_per_formula_unit": 20.74}, "list_of_orders": [{"order": "parallel spins", "energy_meV_per_magnetic_atom": 0}, {"order": "spins opposed in none of the Co1–Co2 pairs at 2.36 Å, none of the Co1–Co4 pairs at 2.41 Å, none of the Co1–Co3 pairs at 2.42 Å, none of the Co2–Co4 pairs at 2.44 Å and all of the Co3–Co3 pairs at 8.18 Å", "energy_meV_per_magnetic_atom": 13.5}, {"order": "spins opposed in none of the Co1–Co2 pairs at 2.36 Å, none of the Co1–Co4 pairs at 2.41 Å, half of the Co1–Co3 pairs at 2.42 Å, none of the Co2–Co4 pairs at 2.44 Å and all of the Co3–Co3 pairs at 8.18 Å", "energy_meV_per_magnetic_atom": 108}, {"order": "spins opposed in all of the Co1–Co2 pairs at 2.36 Å, all of the Co1–Co4 pairs at 2.41 Å, all of the Co1–Co3 pairs at 2.42 Å, all of the Co2–Co4 pairs at 2.44 Å and none of the Co3–Co3 pairs at 8.18 Å (0.6 to 1.8 μB on Co)", "energy_meV_per_magnetic_atom": 218}]}, "ground_state": {"method": "r²SCAN", "program": "dft", "energy_above_hull_meV_per_atom": 14}, "notes_on_the_results": {"notes": ["By their coarse meshes of k-points, the list's energies can be several meV off.", "The polarisation is averaged over about 0.1 eV, and is negative since it favours the minority spin.", "The opposed moments on La are too small to count in the order's name, and over 0.5 μB they would make it ferrimagnetic.", "This is the lowest state found from 27 collinear starts. The list's distances and energies, per Co, are from rougher runs with fewer k-points, on the structure relaxed from parallel spins. With the two compared states relaxed and with the full k-points, the best other state lies 12.8 meV per Co higher. The list leaves out further states, from +188 up."]}}